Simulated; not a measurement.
{"material": "amorphous SiO₂/largely crystalline HfO₂ with an oxide layer of 50% Sc and 50% Tc", "family": "dipole layers between amorphous silica and largely crystalline hafnia", "design": {"dopant": "Sc", "codopant": "Tc", "share": 50}, "added_cations_1e14_per_cm2": {"Sc": 3.63, "Tc": 3.63}, "method": "Learned potentials made this structure. NEP89 quenched the two films, and PET-MAD relaxed them, and then, with every mass set to 25 u, melted the middle of the stack at 5000 K, held it at 3200 K for 4.5 ps, cooled it to 1400 K in 9 ps and then to 100 K, and relaxed it. r²SCAN at 500 eV (PAW, Γ point, dipole correction) then relaxed it for up to 12 steps, towards 0.12 eV/Å. Atoms tagged 0 stayed where the potentials put them, and those tagged 2 moved as one body. The undoped stacks' and crystalline oxides' values were calculated beforehand in the DFT code, with the same PAW files. A threshold shift is the vacuum step of a blank, which is the same stack with a layer of HfO₂, less this stack's. In trials with Tc alone, no chain of bonds joined the silica to the hafnia in 8 of 11 cells. The shift of such a cell is that of two separate faces with the oxide between them, and not of a bonded gate stack.", "check_against_measurements": "This method missed its check: for six elements, differences between mean shifts were 0.32 V off, where 0.25 was allowed and predicting no change gives 0.44. That supports a large change's direction, and not its size. The other quantities are unchecked. Measured with Sc alone, in other stacks: −0.05 V for a whole film of its oxide, with fixed charge taken out (Adachi et al., ECS Transactions 11(4), 157, 2007). No measured shift was compared for Tc.", "limits": "There is no silicon channel, gate metal or fixed charge, and the layer was put at the interface by hand. The potentials have no explicit long-range electrostatics. PET-MAD's energies favour large dipoles more than r²SCAN's do, so it probably exaggerates differences between layers. The slab's free faces can set its gap. The melt's height is fixed by an assumed volume for each oxide, which the added thickness mostly repeats.", "note": "This is one small glass. Its step scatters from glass to glass by 0.6 to 1.2 V, depending on the layer, so only the mean of many is a prediction. A state's shares are as the DFT code divides it among the atoms, and another division would give other shares.", "zero_of_the_shifts": "The blank only adds HfO₂ to HfO₂, which should shift nothing, yet its vacuum step lies 0.26 ± 0.05 V from that of the stack with no layer, for an unknown cause. So the zero of these shifts is unsure by about that much, and those from the blank were mostly more negative than the measured ones. This layer's mean shift is negative from the blank and positive from the stack with no layer, so the calculation doesn't show which way it moves a threshold.", "threshold_shift_of_all_cells_V": {"mean": -0.241, "standard_error": 0.084, "cells": 105, "mean_from_the_stack_with_no_layer": 0.039}, "r2SCAN": {"vacuum_step_hafnia_less_silica_eV": -0.762, "slab_gap_eV": 0.877, "highest_filled_state_shares": {"O": 0.95, "Si": 0.0, "Hf": 0.05, "Sc": 0.0, "Tc": 0.0}, "lowest_empty_state_shares": {"O": 0.48, "Si": 0.02, "Hf": 0.0, "Sc": 0.0, "Tc": 0.5}, "threshold_shift_V": -1.067, "largest_force_left_eV_per_angstrom": 0.101, "dopants": {"Sc": {"effective_coordination_number": 5.28, "oxygen_bond_angstrom": 2.099, "share_of_its_oxygens_on_Si": 0.14, "share_of_its_oxygens_on_Hf": 0.81}, "Tc": {"effective_coordination_number": 3.91, "oxygen_bond_angstrom": 1.719, "share_of_its_oxygens_on_Si": 0.12, "share_of_its_oxygens_on_Hf": 0.5}}, "Si_O_Si_bridges": 44, "oxygens_on_one_Si": 8, "O_O_bonds": 0}, "structure_from_the_learned_potentials": {"cell_angstrom": [10.5, 10.5, 30.0], "elements": "O O Si O O Si O O O O Si Si O Si O O Si Si Si O Si O O O Si Si O O O O Si Si O O O O Si O O O O O Si O Si Si O Si O O O O Si O O O O O O O O Si O Si Si Si O O Si O O O O O Hf O O O O O O Hf Hf Hf Hf O Hf Hf O O O O O O O Hf O Hf O O O O O O Hf O Hf Hf O O Hf O Hf O O O O O Hf Hf Hf O O Hf O O O Hf O O O Hf Hf O O Hf O O O O Hf Hf O O O O O Sc O O Tc Tc O O O O O O O O O O O Tc O O Sc Sc O Sc Tc O", "tags": "1001110011011110011100101001010001101000000101000011000101100111111101012112212121111221111122222121122112221122212211111111222211122122121122221111111111111111111111111111", "positions_angstrom": [[9.544, 5.766, 10.598], [4.109, 6.675, 7.159], [1.584, 4.051, 7.683], [8.369, 7.976, 11.275], [7.672, 2.448, 14.26], [2.614, 5.754, 10.34], [2.352, 7.379, 5.406], [8.678, 5.124, 7.3], [3.286, 1.769, 9.9], [8.708, 3.598, 9.402], [1.629, 8.667, 6.127], [8.926, 3.14, 13.543], [10.45, 7.37, 12.553], [1.649, 8.468, 9.332], [6.476, 9.64, 11.948], [1.655, 8.47, 7.753], [7.398, 9.168, 8.216], [2.908, 9.633, 13.972], [7.861, 9.482, 11.185], [1.034, 10.299, 11.796], [3.836, 0.393, 5.984], [2.869, 3.189, 7.215], [6.42, 8.868, 17.714], [0.127, 3.354, 7.518], [1.417, 6.892, 13.088], [7.943, 5.652, 5.936], [7.91, 9.407, 5.116], [0.197, 8.172, 10.017], [6.96, 10.434, 7.296], [2.622, 7.269, 9.742], [5.672, 6.67, 7.579], [6.789, 10.482, 5.675], [5.194, 10.15, 5.434], [2.244, 9.966, 9.524], [9.659, 4.247, 14.401], [5.534, 3.272, 6.341], [9.82, 7.285, 11.086], [0.074, 8.82, 5.639], [6.182, 8.06, 8.275], [6.534, 6.389, 6.248], [7.602, 4.289, 5.063], [2.514, 9.981, 5.732], [3.943, 3.288, 5.985], [4.708, 10.106, 10.105], [9.007, 8.393, 5.842], [5.036, 10.313, 11.705], [3.984, 0.674, 7.59], [2.973, 6.073, 6.153], [8.116, 2.613, 6.966], [3.692, 1.853, 5.231], [10.199, 2.014, 13.292], [1.949, 4.639, 9.285], [9.042, 3.619, 7.814], [3.614, 4.779, 5.331], [7.008, 1.477, 5.03], [4.223, 5.564, 10.59], [8.846, 6.849, 5.289], [1.891, 5.948, 11.795], [6.973, 5.186, 10.838], [8.65, 8.45, 7.44], [5.913, 5.393, 8.547], [3.563, 0.353, 9.179], [8.88, 0.038, 11.929], [8.47, 4.548, 10.716], [4.174, 2.505, 11.049], [5.584, 4.89, 10.052], [8.663, 3.63, 12.024], [5.298, 3.311, 10.19], [7.038, 2.917, 5.8], [7.779, 9.835, 9.62], [1.665, 5.462, 6.905], [5.041, 1.418, 11.943], [0.548, 5.988, 24.963], [7.632, 8.596, 15.251], [0.362, 5.635, 19.141], [8.189, 7.729, 22.954], [5.468, 0.734, 23.15], [9.815, 0.839, 19.381], [8.233, 2.477, 24.909], [4.631, 7.674, 19.372], [0.543, 2.488, 24.968], [3.226, 0.499, 16.894], [8.549, 7.662, 20.842], [6.188, 2.524, 15.695], [5.412, 5.848, 19.695], [0.541, 9.491, 24.97], [6.941, 4.229, 24.536], [0.204, 9.488, 19.1], [6.49, 1.031, 19.992], [3.891, 4.55, 19.128], [6.838, 5.809, 18.074], [7.289, 9.155, 20.301], [8.189, 4.226, 22.951], [8.233, 9.474, 24.915], [5.468, 4.234, 23.146], [1.691, 7.739, 24.541], [0.218, 0.736, 23.152], [5.412, 9.581, 19.694], [2.938, 7.745, 22.954], [4.002, 2.675, 21.094], [9.59, 9.48, 21.226], [8.188, 0.726, 22.956], [5.468, 7.737, 23.148], [7.059, 6.289, 20.764], [2.781, 4.268, 20.839], [0.216, 7.738, 23.154], [4.353, 2.484, 23.435], [6.939, 7.729, 24.539], [5.233, 3.163, 17.37], [9.367, 5.588, 16.753], [1.689, 0.739, 24.544], [8.238, 5.973, 24.909], [9.604, 2.483, 23.438], [8.941, 2.514, 21.286], [5.792, 2.482, 24.963], [2.984, 9.49, 24.914], [2.108, 0.61, 13.947], [9.074, 4.597, 19.082], [8.128, 4.343, 20.841], [0.71, 2.144, 18.378], [0.637, 4.657, 15.666], [10.197, 9.77, 14.239], [4.34, 9.415, 21.309], [8.299, 0.654, 20.78], [2.939, 4.237, 22.95], [2.989, 5.989, 24.904], [2.986, 2.492, 24.912], [9.606, 5.983, 23.437], [1.48, 5.342, 17.505], [9.888, 7.548, 19.227], [4.195, 5.873, 21.337], [9.602, 9.486, 23.441], [6.938, 0.729, 24.541], [4.462, 5.787, 16.19], [5.795, 5.982, 24.96], [4.356, 5.986, 23.432], [9.534, 5.88, 21.328], [0.218, 4.234, 23.152], [1.771, 6.11, 20.446], [4.451, 0.325, 18.401], [1.694, 4.236, 24.539], [4.352, 9.486, 23.439], [5.791, 9.482, 24.967], [2.939, 0.743, 22.957], [1.233, 6.106, 14.466], [2.653, 2.332, 17.78], [1.796, 8.992, 19.971], [3.186, 2.446, 13.975], [0.037, 3.008, 16.865], [3.316, 9.503, 15.544], [7.923, 4.737, 17.221], [10.399, 0.267, 12.917], [1.317, 0.153, 17.771], [6.359, 3.919, 20.055], [9.128, 9.504, 17.402], [7.849, 3.024, 17.417], [2.142, 8.311, 13.43], [4.395, 1.532, 15.44], [1.116, 3.632, 19.792], [4.121, 9.709, 12.876], [3.781, 6.086, 13.535], [5.093, 3.76, 14.277], [6.301, 6.51, 14.11], [5.0, 5.557, 14.541], [3.237, 3.197, 12.142], [6.993, 4.645, 15.741], [5.114, 2.46, 19.387], [3.038, 7.781, 20.844], [2.388, 3.688, 15.328], [3.378, 4.136, 17.168], [7.58, 9.528, 16.633], [7.029, 0.644, 16.259]]}, "structure_after_r2SCAN": {"cell_angstrom": [10.5, 10.5, 30.0], "elements": "O O Si O O Si O O O O Si Si O Si O O Si Si Si O Si O O O Si Si O O O O Si Si O O O O Si O O O O O Si O Si Si O Si O O O O Si O O O O O O O O Si O Si Si Si O O Si O O O O O Hf O O O O O O Hf Hf Hf Hf O Hf Hf O O O O O O O Hf O Hf O O O O O O Hf O Hf Hf O O Hf O Hf O O O O O Hf Hf Hf O O Hf O O O Hf O O O Hf Hf O O Hf O O O O Hf Hf O O O O O Sc O O Tc Tc O O O O O O O O O O O Tc O O Sc Sc O Sc Tc O", "tags": "1001110011011110011100101001010001101000000101000011000101100111111101012112212121111221111122222121122112221122212211111111222211122122121122221111111111111111111111111111", "positions_angstrom": [[9.581, 5.744, 10.52], [4.109, 6.675, 7.159], [1.584, 4.051, 7.683], [8.48, 7.949, 11.288], [8.253, 2.043, 14.003], [2.684, 5.628, 10.299], [2.352, 7.379, 5.406], [8.678, 5.124, 7.3], [3.3, 1.676, 9.885], [8.712, 3.548, 9.386], [1.629, 8.667, 6.127], [9.392, 2.933, 13.329], [10.549, 7.201, 12.577], [1.761, 8.359, 9.322], [6.748, 9.857, 11.933], [1.655, 8.47, 7.753], [7.398, 9.168, 8.216], [3.208, 9.384, 13.779], [8.075, 9.482, 11.148], [1.384, 9.988, 11.71], [3.836, 0.393, 5.984], [2.869, 3.189, 7.215], [7.1, 8.462, 17.33], [0.127, 3.354, 7.518], [1.553, 6.728, 13.035], [7.943, 5.652, 5.936], [7.91, 9.407, 5.116], [0.33, 8.102, 10.068], [6.96, 10.434, 7.296], [2.699, 7.115, 9.648], [5.672, 6.67, 7.579], [6.789, 10.482, 5.675], [5.194, 10.15, 5.434], [2.482, 9.79, 9.55], [10.19, 3.914, 14.257], [5.534, 3.272, 6.341], [9.914, 7.213, 11.103], [0.074, 8.82, 5.639], [6.182, 8.06, 8.275], [6.534, 6.389, 6.248], [7.602, 4.289, 5.063], [2.514, 9.981, 5.732], [3.943, 3.288, 5.985], [4.962, 10.166, 9.991], [9.007, 8.393, 5.842], [5.232, 10.266, 11.603], [3.984, 0.674, 7.59], [2.973, 6.073, 6.153], [8.116, 2.613, 6.966], [3.692, 1.853, 5.231], [10.705, 1.931, 12.81], [1.966, 4.54, 9.274], [9.042, 3.619, 7.814], [3.614, 4.779, 5.331], [7.008, 1.477, 5.03], [4.279, 5.424, 10.561], [8.846, 6.849, 5.289], [1.969, 5.808, 11.736], [7.019, 5.066, 10.844], [8.65, 8.45, 7.44], [5.913, 5.393, 8.547], [3.681, 0.289, 9.158], [9.252, -0.078, 11.805], [8.543, 4.509, 10.688], [4.212, 2.455, 10.964], [5.648, 4.789, 10.017], [8.878, 3.608, 11.964], [5.378, 3.194, 10.102], [7.038, 2.917, 5.8], [7.901, 9.807, 9.59], [1.665, 5.462, 6.905], [4.98, 1.341, 11.957], [1.327, 5.611, 24.626], [8.297, 8.359, 14.853], [1.027, 5.276, 18.956], [8.967, 7.352, 22.617], [6.246, 0.357, 22.812], [10.494, 0.468, 19.071], [9.011, 2.101, 24.572], [5.339, 7.296, 19.033], [1.321, 2.111, 24.631], [3.851, 0.176, 16.665], [9.257, 7.289, 20.518], [6.73, 2.16, 15.392], [6.128, 5.476, 19.394], [1.32, 9.114, 24.633], [7.719, 3.852, 24.199], [0.897, 9.113, 18.824], [7.195, 0.641, 19.677], [4.59, 4.197, 18.834], [7.496, 5.501, 17.743], [8.031, 8.77, 19.922], [8.967, 3.85, 22.614], [9.011, 9.097, 24.578], [6.246, 3.857, 22.809], [2.469, 7.362, 24.204], [0.996, 0.359, 22.815], [6.145, 9.194, 19.347], [3.717, 7.368, 22.617], [4.733, 2.303, 20.766], [10.321, 9.103, 20.888], [8.967, 0.349, 22.619], [6.246, 7.36, 22.811], [7.789, 5.902, 20.447], [3.499, 3.899, 20.539], [0.994, 7.362, 22.817], [5.131, 2.108, 23.098], [7.717, 7.352, 24.202], [5.859, 2.808, 17.05], [9.954, 5.301, 16.454], [2.467, 0.362, 24.207], [9.016, 5.596, 24.572], [10.382, 2.106, 23.101], [9.663, 2.137, 20.94], [6.57, 2.105, 24.626], [3.762, 9.113, 24.577], [2.468, 0.391, 13.754], [9.748, 4.222, 18.737], [8.839, 3.952, 20.5], [1.361, 1.792, 18.125], [1.216, 4.316, 15.492], [10.561, 9.789, 14.172], [5.104, 9.03, 20.968], [9.004, 0.281, 20.462], [3.718, 3.86, 22.613], [3.767, 5.612, 24.567], [3.765, 2.115, 24.575], [10.384, 5.606, 23.1], [2.109, 4.962, 17.286], [10.592, 7.183, 18.901], [4.937, 5.509, 21.02], [10.38, 9.109, 23.104], [7.716, 0.352, 24.204], [5.079, 5.466, 15.95], [6.574, 5.606, 24.623], [5.134, 5.609, 23.095], [10.289, 5.495, 20.962], [0.996, 3.857, 22.815], [2.503, 5.739, 20.189], [5.15, -0.053, 18.09], [2.472, 3.859, 24.202], [5.13, 9.109, 23.102], [6.569, 9.105, 24.63], [3.717, 0.366, 22.62], [1.569, 5.923, 14.397], [3.308, 1.992, 17.514], [2.502, 8.618, 19.657], [3.684, 2.162, 13.75], [0.675, 2.611, 16.594], [3.737, 9.207, 15.291], [8.529, 4.403, 16.864], [10.784, 0.145, 12.758], [1.982, -0.183, 17.511], [7.077, 3.541, 19.701], [9.779, 9.18, 17.065], [8.489, 2.7, 17.097], [2.34, 8.117, 13.289], [4.959, 1.181, 15.127], [1.803, 3.262, 19.546], [4.356, 9.408, 12.613], [4.208, 5.799, 13.36], [5.619, 3.459, 13.984], [6.791, 6.195, 13.783], [5.494, 5.255, 14.266], [3.351, 3.195, 12.068], [7.59, 4.304, 15.395], [5.825, 2.076, 19.081], [3.773, 7.413, 20.518], [2.985, 3.434, 15.109], [3.991, 3.822, 16.923], [8.239, 9.206, 16.289], [7.621, 0.321, 16.035]]}, "run_times": ["melt and quench of 2 cells with the learned potential PET-MAD, 64 runs (172 atoms): 2,296 to 7,483 s each on 4 vCPUs (AMD EPYC, Intel Xeon).", "r²SCAN relaxation, 128 runs (172 atoms): 174 to 1,281 s each on 16 vCPUs (AMD EPYC, Intel Xeon).", "HSE06 single point, 4 runs (172 atoms): 741 to 2,002 s each on 16 vCPUs (AMD EPYC, Intel Xeon)."]}